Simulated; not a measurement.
{"formula": "ZnWO4", "space_group": "P2_1/c", "property": "electric field gradients and quadrupole couplings", "method": {"name": "r²SCAN", "program": "dft", "known_error": "In our tests on 74 crystals, 83 quadrupole couplings of various elements lay typically 10% from the measured ones, and within 25% four times in five, though small ones can be far off."}, "notes": ["The gradients are for atoms at rest. Vzz is the tensor's principal value of largest size. A coupling is the size of eQVzz/h, for the isotope's tabulated quadrupole moment Q (Stone, IAEA, INDC(NDS)-0833, 2021). A site's number counts its element's sites in the structure's order.", "Spin–orbit coupling is left out, which can move the gradients at and beside W. In our tests it moved some heavy elements' by next to nothing, and Bi's in Bi₂Se₃ by over half.", "We haven't compared a gradient at W with measurement, so the known error doesn't cover it."], "caution": "Some of these results are doubtful; see the notes after them.", "structure": {"cell": {"a": 5.543, "b": 4.673, "c": 5.565, "beta": 112.39}, "sites": [["Zn", "2a", 0, 0, 0], ["W", "2d", 0.5, 0, 0.5], ["O", "4e", 0.1815, 0.1894, 0.3835], ["O", "4e", 0.3667, 0.7208, 0.6833]], "relaxed_in": "r²SCAN", "starting_structure": "a calculated one from the Alexandria database"}, "values": {"sites": {"Zn": {"Vzz_1e21_V_per_m2": -5.0, "asymmetry": 0.78, "Vzz_axis": "towards a neighbouring O", "isotope": "67Zn", "quadrupole_coupling_size_MHz": 14.7, "highest_NQR_line_MHz": 4.05}, "W": {"Vzz_1e21_V_per_m2": -44.0, "asymmetry": 0.36}, "O1": {"Vzz_1e21_V_per_m2": 3.51, "asymmetry": 0.08, "isotope": "17O", "quadrupole_coupling_size_MHz": 2.17, "highest_NQR_line_MHz": 0.651}, "O2": {"Vzz_1e21_V_per_m2": 3.36, "asymmetry": 0.86, "isotope": "17O", "quadrupole_coupling_size_MHz": 2.08, "highest_NQR_line_MHz": 0.564}}}, "ground_state": {"method": "r²SCAN", "program": "dft", "energy_above_hull_meV_per_atom": 105, "magnetic_order": "none"}, "notes_on_the_results": {"notes": ["Where the asymmetry is near 1, Vzz's sign and axis say little.", "The remaining notes are on the crystal's structure and ground state.", "The crystal lies 105 meV per atom above another structure of this formula, a measured one (COD 1520641) in space group P2/c.", "At its size, the gap in r²SCAN is typically 20 to 40% too narrow, by our tests, and can be under half the real one."]}, "run_times": {"this_property": ["r²SCAN single point with electric field gradients (12 atoms, 256 k-points): 15 s on 4 vCPUs (AMD EPYC)."]}}